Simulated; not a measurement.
{"formula": "TiIrBi", "space_group": "F-43m", "property": "orbital make-up of the electronic states", "method": {"name": "r²SCAN, with Löwdin's projections of the states", "program": "our DFT code", "known_error": "In our tests on 61 crystals, our DFT code and VASP agreed within 0.05 eV on a centre and 1 point on a share nine times in ten, but another choice of orbitals often changes a share by 10 to 60% of itself, and typically moves a centre by 0.1 eV, or by 0.3 for an early metal's d and 0.7 for a metal's p."}, "notes": ["Our DFT code projects the states on free atoms' orbitals, made orthogonal by Löwdin's method, and our own script averages over energy, so counts and shares are approximate.", "A shell's centre is the mean energy of the middle 80% of its filled states, over all its element's atoms, and its marks are the means around their 10% and 90% points. Its count includes its share of the bonds, so a formally empty shell has one too.", "Energies are from the valence-band top, and states are counted down to −12 eV, or −17 for Ti 3d, Bi 6s and Bi 6p. A shell may have gaps between its marks, so its centre is a mean and needn't be a level. Weight in a distant band can pull a mark far out, and the centre too.", "The shares of the highest filled and the lowest empty state are means over any states that are degenerate with them. Those within 0.3 eV can differ, since a flatter band nearby can outweigh that state.", "The rest of the states lies in shells that aren't named, such as most elements' outer s, or in no orbital, as between the atoms. At the lowest empty state it is so large that the named shells are a poor description. Most metals' empty p shells aren't projected on, so their neighbours' counts and shares take in part of that weight.", "These states are calculated without spin–orbit coupling, which would split Bi 6p and Ir 5d."], "caution": "The crystal's structure or ground state is in some doubt; see the notes after the results.", "structure": {"cell": {"a": 6.267}, "sites": [["Ti", "4a", 0, 0, 0], ["Ir", "4c", 0.25, 0.25, 0.25], ["Bi", "4b", 0.5, 0.5, 0.5]], "relaxed_in": "r²SCAN", "starting_structure": "a calculated one from the Alexandria database"}, "values": {"filled_shells": {"Ti 3d": {"electrons_per_atom": 2.8, "centre_eV": -1.69, "lower_mark_eV": -4.5, "upper_mark_eV": -0.3}, "Ir 5d": {"electrons_per_atom": 8.2, "centre_eV": -2.86, "lower_mark_eV": -4.5, "upper_mark_eV": -1.4}, "Bi 6s": {"electrons_per_atom": 1.7, "centre_eV": -11.67, "lower_mark_eV": -12.2, "upper_mark_eV": -7.6}, "Bi 6p": {"electrons_per_atom": 3.5, "centre_eV": -3.61, "lower_mark_eV": -5.7, "upper_mark_eV": -0.7}}, "shares_within_0.3_eV_of_the_valence_band_top_percent": {"Ti 3d": 73, "Bi 6p": 12, "Ir 5d": 8, "the rest": 6}, "shares_within_0.3_eV_of_the_conduction_band_bottom_percent": {"Ti 3d": 85, "Bi 6p": 5, "Bi 6s": 3, "Ir 5d": 3, "the rest": 4}, "shares_of_the_highest_filled_state_percent": {"Ti 3d": 88, "Bi 6p": 5, "the rest": 6}, "shares_of_the_lowest_empty_state_percent": {"Bi 6s": 49, "the rest": 51}}, "ground_state": {"method": "r²SCAN", "program": "our DFT code", "energy_above_hull_meV_per_atom": 77, "magnetic_order": "none"}, "notes_on_the_results": {"notes": ["The remaining notes are on the crystal's structure and ground state.", "Spin–orbit coupling narrows the gap in r²SCAN little, if at all. In our tests on such compounds of Pb, Bi or Po, that gap was typically 20 to 30% narrower than HSE06's, which may itself be too wide."]}, "run_times": {"this_property": ["Our DFT code, r²SCAN single point with density of states (3 atoms, 8×8×8 k-mesh, 15×15×15 k-mesh for the density of states): 11 s on 4 vCPUs (AMD EPYC)."]}}